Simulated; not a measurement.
{"fragment": "BBB", "formula": "B3", "face": "Mo(110)", "about": "Part of a survey of atoms and small clusters of C, B, Si and P, some with N or O, which a precursor or co-reactant might leave in the thermal atomic layer deposition of Mo on itself. The slab was cut from the crystal at rev-vdW-DF2's lattice (a = 3.149 Å), and is 6.7 Å thick, with its lowest 50% of atoms held. In rev-vdW-DF2's tests of this slab with Cl, CO and an adatom, a finer k-mesh than the energies' moved an energy of adsorption by up to 0.03 eV (1.5%), a wider cell (where the site was the same) by 0.02 eV (0.8%), and more held layers by 0.02 eV (0.9%), where the percentages are of those energies' mean size. ", "method": "Plane-wave PAW DFT. rev-vdW-DF2 made the structures and vibrations, from starts that learned potentials proposed, and r²SCAN+rVV10, optB88-vdW and RPBE are single points on those structures. optB88-vdW is close kin to rev-vdW-DF2, so their agreement shows little, and RPBE has no dispersion, so it binds large fragments too weakly. A star marks what is adsorbed. Each fragment is alone in its cell on a clean face, where a film that grows is crowded and rough. Energies are electronic, with no zero-point energy unless they say so. The slab is Mo64, with its lowest 32 atoms held, in a cell of 1.12 nm² by 22.5 Å, with a dipole correction. Its k-mesh is 2×2 shifted for structures and 3×3 for energies, which are extrapolated from a Gaussian smearing of 0.2 eV. Each energy had a search for lower electronic states. rev-vdW-DF2's also tested for a magnet, and the other methods have spin only where it found one. Free molecules and solids were relaxed in rev-vdW-DF2 too, in cells and meshes of their own, and each method has one cutoff for them and the slab. Atoms count as bonded within 1.22 times the sum of their covalent radii plus 0.1 Å, and hollows of different stacking aren't told apart. Wavenumbers are with the slab held still, so by the reduced mass the stretch of a bond to one of its atoms is too low, by up to about half where that atom is much the lighter.", "search": "The learned potential PET-MAD relaxed 112 starts, which were made by docking it at random sites. It then tried 64 changes to the lowest. Another learned potential relaxed 144 more starts. DFT relaxed 3 of the proposed structures.", "known_errors": ["Against 9 binding energies of H, O and small molecules on Ru, Rh and Ir, derived from measurements, the mean absolute error was 0.33 eV (29% of the mean size) in rev-vdW-DF2, 0.49 (43%) in r²SCAN+rVV10, 0.33 (29%) in optB88-vdW and 0.29 (25%) in RPBE. In rev-vdW-DF2, all of them were too strong. RPBE's error is mostly that of NH₃ and two alkanes, which it binds too weakly or not at all. In rev-vdW-DF2, 7 differences between them of over 0.2 eV (0.61 on average) were 25% off, and 100% had the right sign. So rev-vdW-DF2 missed our pass mark (0.2 eV and 25%, with differences under 50% off and 85% right in sign). Trends between faces are barely tested. No measured case had a halogen, a precursor or a large ligand, or was on Mo or a compound.", "No measured case had B, Si, P, a bare cluster or a C–C scission, and the error in an energy of formation grows with each atom.", "A random 75 early fragments were searched again, about three times as hard and from another seed. In rev-vdW-DF2 that found a state over 0.1 eV lower (3% of a mean formation energy) in 6 of them, by at most 0.8 eV. The larger ones among them had had about 50 to 65 starts on PET-MAD, where later ones have 112."], "first_starts_that_became_something_else_on_PET-MAD": {"cyclo[BBB]*": 2}, "formation_energy_eV": {"reaction": "3 BH3(g) → BBB* + 4.5 H2(g)", "rev-vdW-DF2": -3.9, "r²SCAN+rVV10": -4.1, "optB88-vdW": -3.5, "RPBE": -3.25, "range": "0.85 eV, 23% of their mean size (0.60 eV without RPBE)", "signs": "agree"}, "formation_energy_per_atom_eV": {"rev-vdW-DF2": -1.3, "r²SCAN+rVV10": -1.37, "optB88-vdW": -1.17, "RPBE": -1.08}, "in_rev-vdW-DF2": {"bonded": "B to 4 Mo; B to 3 Mo (×2)", "bonds_to_the_slab_Å": {"B1–Mo(s)": [2.14, 2.17, 2.37, 2.73], "B2–Mo(s)": [2.21, 2.26, 2.36], "B3–Mo(s)": [2.13, 2.21, 2.25]}, "own_bonds_Å": {"B1–B2": 1.71, "B2–B3": 1.62}, "bader_charge_e": -1.46, "bader_charges_e": {"B1": -0.53, "B2": -0.41, "B3": -0.52}, "work_function_eV": {"clean": 4.84, "with_it": 5.09}, "d_band_centre_of_the_bonded_atoms_when_clean_eV": -0.21, "largest_move_of_a_slab_atom_Å": 0.19, "wavenumbers_cm-1": "311 383 424 434 460 517 554 731 1006", "poses_and_their_eV_above_it_on_the_structures_mesh": [["B to 4 Mo; B to 3 Mo (×2)", 0.0], ["B to 3 Mo (×2); B to 4 Mo", 0.0], ["B to 3 Mo (×3)", 0.33]], "structure_Å": "B1 0.00 0.00 1.35; B2 -1.65 -0.41 1.56; B3 -3.05 0.41 1.50; Mo(s) -0.61 -1.50 -0.05; Mo(s) -1.53 1.33 0.12; Mo(s) 2.05 -1.29 0.10; Mo(s) 1.19 1.26 0.05; Mo(s) -3.30 -1.31 0.13; Mo(s) -4.36 1.31 0.08"}, "run_times": ["a search for a fragment's poses with the learned potential PET-MAD (67 atoms): 169 s on 16 vCPUs (AMD EPYC).", "relaxations with a learned potential, and not DFT (67 atoms): 12 s on one shared H100.", "rev-vdW-DF2 relaxation of a slab, 4 runs (64 to 67 atoms): 29 to 268 s each on 16 vCPUs (AMD EPYC, Intel Xeon).", "rev-vdW-DF2 single point on a slab, with a search for lower electronic states, 3 runs (64 to 67 atoms): 19 to 269 s each on 16 vCPUs (AMD EPYC).", "r²SCAN+rVV10 single point on a slab, with a search for lower electronic states, 2 runs (64 to 67 atoms): 123 to 127 s each on 16 vCPUs (AMD EPYC).", "optB88-vdW single point on a slab, with a search for lower electronic states, 2 runs (64 to 67 atoms): 37 to 58 s each on 16 vCPUs (AMD EPYC).", "RPBE single point on a slab, with a search for lower electronic states, 2 runs (64 to 67 atoms): 32 to 37 s each on 16 vCPUs (AMD EPYC).", "rev-vdW-DF2 force constants of an adsorbate by finite differences in the DFT code (67 atoms): 591 s on 16 vCPUs (AMD EPYC)."]}